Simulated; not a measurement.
{"formula": "La4IrPTe2", "space_group": "P2/m", "property": "Bader charges", "method": {"name": "r²SCAN+rVV10, with Bader's analysis of the density", "program": "our DFT code", "known_error": "In our tests on over 100 crystals, our DFT code's and VASP's mean charges of an element differed by 0.01 e in the median, and by about 0.3 e at most, in perchlorates, where our DFT code's match a calculation with all the electrons."}, "notes": ["A Bader charge is not an oxidation state: in a salt it's usually smaller, and in an alloy it also counts how the atoms share the space.", "Our own script averages the atoms' charges, and gives any maximum of the density on a bond between two like atoms of a non-metal or metalloid to those atoms.", "Electrons between the atoms, as in an electride, count as an atom's unless the density has a maximum there.", "The values leave out spin–orbit coupling."], "structure": {"cell": {"a": 7.527, "b": 4.342, "c": 7.842, "beta": 107.46}, "sites": [["La", "2m", 0.2471, 0, 0.7917], ["La", "2n", 0.2385, 0.5, 0.2162], ["Ir", "1a", 0, 0, 0], ["P", "1e", 0.5, 0.5, 0], ["Te", "1f", 0, 0.5, 0.5], ["Te", "1g", 0.5, 0, 0.5]], "relaxed_in": "r²SCAN+rVV10", "starting_structure": "a calculated one from the Alexandria database"}, "values": {"mean_charges_e": {"La": 1.58, "Ir": -1.95, "P": -1.79, "Te": -1.28}, "mean_basin_volumes_Å3": {"La": 23.1, "Ir": 34.7, "P": 32.9, "Te": 42.2}}, "ground_state": {"method": "r²SCAN+rVV10", "program": "our DFT code", "energy_above_hull_meV_per_atom": 35, "magnetic_order": "none"}, "run_times": {"this_property": ["Our DFT code, r²SCAN+rVV10 single point with Bader charges (8 atoms, 384 k-points): 11 s on 16 vCPUs (AMD EPYC)."]}}